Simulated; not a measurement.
{"formula": "GaAs", "crystal": "GaAs", "space_group": "F-43m", "property": "how much a point defect lowers the lattice thermal conductivity", "of": {"defect": "Te on As's site", "site": "4c (0.25, 0.25, 0.25)", "charge": 1, "unpaired_electrons": 0, "guest's_distance_from_that_site_in_r²SCAN_Å": 0.0, "masses_amu": {"Te": 127.6, "As": 74.9}, "1e20_per_cm3_as_percent_of_the_atoms": 0.23}, "series": ["Defects on As's site in GaAs, at a charge of +1, as scatterers of heat", "Te on As's site in GaAs, at each charge, as a scatterer of heat", "Te on As's site in different crystals, at a charge of +1, as a scatterer of heat"], "method": {"programs": "VASP 6.6.1 for the forces, phono3py 4.13 for three-phonon scattering and the Boltzmann equation, FourPhonon 1.3 for four-phonon scattering, and our own scripts for the sum over the three lowest branches, isotope scattering (by Tamura's formula), relaxations, force constants and T-matrix", "steps": ["The defect's spin and starting structure were taken from a separate search of ours in VASP, among several structures. By that search's energies in r²SCAN, set against HSE06's band edges, this is its stable charge for Fermi levels from 0 to 1.35 eV above the valence-band top, in a gap of 1.36 eV.", "It was relaxed in r²SCAN in supercells of 64 and 216 sites, and from r²SCAN's structure in HSE06 and in PBEsol in 64, each at that method's own lattice constants, in a uniform background charge. Since one k-point can distort a defect in the small supercell, r²SCAN relaxed it there with 4 symmetric ones, and the force that one alone then leaves was taken out of the other two methods' relaxations. Its distances and stretching constants are given for the large supercell in r²SCAN, and for the small one in the other two.", "In each of those, force constants were calculated for the guest and its first neighbours, and for any far-moved or spin-bearing atoms and their neighbours, by moves of ±0.02 Å, with symmetry used for equivalent atoms. In r²SCAN's small supercell that was done for the nearest 17 atoms, out to about the second neighbours, and every method takes the outer ones' part from there. HSE06 and PBEsol take the change from the small supercell to the large one from r²SCAN. Further out, to about 11 Å, the change in the force constants comes from the defect's strain and the pure crystal's third-order constants.", "Each phonon's rate of scattering is the T-matrix's, which holds to all orders for one defect in an endless crystal (after Mingo and others, 2010). It's averaged over the defect's orientations, multiplied by the concentration, and added to the phonon's other rates. A rate that is given for a frequency is a weighted mean over the phonons within about 12% of it, each scaled to it as the fourth power (or within about 20% and as the square, for the pure crystal's). So near a sharp resonance it can be far from the rate at that very frequency. Mass and bonds interfere, so their separate parts don't add up to the whole. A resonance here is a frequency at which one scattering channel's phase shift rises through an odd multiple of π/2, where that channel scatters as strongly as it can. It may be sharp or very broad, and is counted only if the shift goes on by at least 0.1π before it falls back. The shifts are found with the crystal's spectrum smoothed over about 0.2% of its highest frequency, so a resonance that needs a sharper feature of that spectrum, such as a flat band's edge, isn't counted. In 200 tests on coarser grids of frequencies and wavevectors, 96% gave the same result within 3%. In the others the lowest resonance moved by up to 60%, or was found on only one grid.", "The pure crystal was relaxed in each method, at 0 K and with no thermal expansion. HSE06's was relaxed in r²SCAN with the hybrid's change in the forces and stress added, as found in a supercell of 64 atoms.", "Its harmonic force constants come from moving each atom by ±0.02 Å, in r²SCAN in a supercell of 216 atoms. HSE06's and PBEsol's are those, plus the method's own difference from r²SCAN in 64 atoms. Each supercell has one k-point, away from Γ, and a cutoff of 420 eV. The host's Ga has its d shell in the PAW core. The dipoles' long-range part has VASP's Born charges in PBEsol, and the electronic permittivity in r²SCAN from our DFT code. It's multiplied by 1.01 in HSE06 and 0.88 in PBEsol, as fitted to their distant force constants.", "Its third- and fourth-order constants were fitted to the forces in small, randomly shaken supercells, in r²SCAN and in PBEsol. HSE06 has no fit of its own. It takes r²SCAN's, with the third order multiplied by 1.03, the ratio of the two methods' cubic forces in one shaken supercell.", "The conductivity is the lattice's alone, with three-phonon, four-phonon and natural isotope scattering, and is a mean over directions unless one is named. Relaxation times were summed over a mesh of 29,791 wavevectors, except in the three lowest branches, which our own script summed over 6,000 distinct ones that crowd towards Γ. There the three- and four-phonon rates are interpolated, with the three-phonon ones near Γ calculated on meshes two and four times as fine. For longer waves than were calculated, both are taken to fall as the square of the frequency. What the full solution of the Boltzmann equation adds to the relaxation times' result was taken from a mesh of 9,261 wavevectors, and the tunnelling between branches was added."], "known_error": "This method missed our pass mark against measurements at 300 K. For 11 impurities that give few free carriers, r²SCAN's added thermal resistivity is typically off by a factor of 1.6, either way, where the mark was 1.5. The worst three are off by 2.5 to 3, and the conductivity itself typically by 22%. Of 21 pairs of their samples that differ clearly, 15 are in the right order. A twelfth impurity gave no result. It's much worse for dopants that give free carriers. For five in Si, 3C-SiC and GaN, the measured added resistivity is typically four times r²SCAN's, and can be far more, probably because the carriers' own scattering is left out. So these values aren't those of a crystal with that many free carriers. The change in the force constants is cut off beyond the nearest atoms, in every method alike. Against r²SCAN's own forces for a frozen sound wave, on ten dopants, that put the bonds' part of the scattering off by about 10% in the middle of the acoustic band, and by a typical factor of 1.5 (2.7 at worst) at the lowest frequencies tested, either way. Against published calculations of 12 defects, r²SCAN's added resistivity is within 40% for nine. For three shallow dopants it's about two to four times smaller than theirs, which we haven't explained."}, "results": {"r²SCAN": {"mean_conductivity_at_300_K_without_free_carriers_W_per_m_K": {"pure": 43.2, "1e17 per cm³": 43.1, "1e18 per cm³": 43.0, "1e19 per cm³": 41.6, "1e20 per cm³": 33.1, "1e21 per cm³": 16.9}, "defects_per_cm3_that_lower_it_by": {"a tenth": 3.1e+19, "half": 4.9e+20}, "with_1e20_defects_per_cm3": {"fall_at_300_K_percent": 23, "added_thermal_resistivity_at_300_K_m_K_per_kW": 7.1, "conductivity_at_300_K_with_part_of_the_scattering_W_per_m_K": {"the change of mass alone": 37.1, "the change of the bonds alone": 38.1}, "other_conductivities_W_per_m_K": {"at 200 K": {"pure": 70.5, "with_defects": 48.5}, "at 400 K": {"pure": 30.7, "with_defects": 25.1}, "at 600 K": {"pure": 19.0, "with_defects": 16.7}, "with boundaries that limit free paths to 20 nm, at 300 K": {"pure": 7.19, "with_defects": 6.24}, "with boundaries that limit free paths to 100 nm, at 300 K": {"pure": 16.6, "with_defects": 13.1}, "with boundaries that limit free paths to 1000 nm, at 300 K": {"pure": 31.2, "with_defects": 23.2}}, "below_which_half_of_the_heat_is_carried_by_relaxation_times_at_300_K": {"frequency_THz": {"pure": 1.8}, "free_path_nm": {"pure": 190}}, "mean_scattering_rates_of_phonons_at_300_K_per_ns": {"0.5 THz": {"by_the_defects": 0.0099, "by_their_mass_alone": 0.0064, "by_their_bonds_alone": 0.0033, "in_the_pure_crystal": 2.2}, "1 THz": {"by_the_defects": 0.23, "by_their_mass_alone": 0.13, "by_their_bonds_alone": 0.076, "in_the_pure_crystal": 4.8}, "1.5 THz": {"by_the_defects": 3.1, "by_their_mass_alone": 1.3, "by_their_bonds_alone": 0.96, "in_the_pure_crystal": 9.0}, "2 THz": {"by_the_defects": 29, "by_their_mass_alone": 10, "by_their_bonds_alone": 8.4, "in_the_pure_crystal": 30}, "3 THz": {"by_the_defects": 15, "by_their_mass_alone": 6.3, "by_their_bonds_alone": 8.3, "in_the_pure_crystal": 49}, "4 THz": {"by_the_defects": 9.5, "by_their_mass_alone": 3.5, "by_their_bonds_alone": 1.3, "in_the_pure_crystal": 85}}}, "lowest_resonance": "none up to 4.7 THz, below which over 90% of the pure crystal's heat is carried", "the_guest's_neighbours": [{"to": "4 Ga", "distance_Å": 2.69, "stretching_constant_eV_per_Å2": 3.8}], "As's_neighbours_in_the_pure_crystal": [{"to": "4 Ga", "distance_Å": 2.46, "stretching_constant_eV_per_Å2": 5.9}], "principal_stiffnesses_against_moving_that_atom_alone_eV_per_Å2": {"Te": [8.6, 8.6, 8.6], "As in the pure crystal": [11.4, 11.4, 11.4]}}, "HSE06": {"mean_conductivity_at_300_K_without_free_carriers_W_per_m_K": {"pure": 46.9, "1e17 per cm³": 46.9, "1e18 per cm³": 46.7, "1e19 per cm³": 45.0, "1e20 per cm³": 35.3, "1e21 per cm³": 17.8}, "defects_per_cm3_that_lower_it_by": {"a tenth": 2.8e+19, "half": 4.6e+20}, "with_1e20_defects_per_cm3": {"fall_at_300_K_percent": 25, "added_thermal_resistivity_at_300_K_m_K_per_kW": 7.0, "conductivity_at_300_K_with_part_of_the_scattering_W_per_m_K": {"the change of mass alone": 40.0, "the change of the bonds alone": 41.0}, "other_conductivities_W_per_m_K": {"at 200 K": {"pure": 76.5, "with_defects": 51.6}, "at 400 K": {"pure": 33.4, "with_defects": 26.9}, "at 600 K": {"pure": 20.8, "with_defects": 18.0}, "with boundaries that limit free paths to 20 nm, at 300 K": {"pure": 7.42, "with_defects": 6.39}, "with boundaries that limit free paths to 100 nm, at 300 K": {"pure": 17.3, "with_defects": 13.5}, "with boundaries that limit free paths to 1000 nm, at 300 K": {"pure": 33.3, "with_defects": 24.3}}, "below_which_half_of_the_heat_is_carried_by_relaxation_times_at_300_K": {"frequency_THz": {"pure": 1.8}, "free_path_nm": {"pure": 220}}, "mean_scattering_rates_of_phonons_at_300_K_per_ns": {"0.5 THz": {"by_the_defects": 0.0095, "by_their_mass_alone": 0.0061, "by_their_bonds_alone": 0.0033, "in_the_pure_crystal": 1.9}, "1 THz": {"by_the_defects": 0.22, "by_their_mass_alone": 0.13, "by_their_bonds_alone": 0.072, "in_the_pure_crystal": 4.4}, "1.5 THz": {"by_the_defects": 2.8, "by_their_mass_alone": 1.1, "by_their_bonds_alone": 0.84, "in_the_pure_crystal": 7.9}, "2 THz": {"by_the_defects": 30, "by_their_mass_alone": 9.8, "by_their_bonds_alone": 8.1, "in_the_pure_crystal": 27}, "3 THz": {"by_the_defects": 16, "by_their_mass_alone": 6.5, "by_their_bonds_alone": 9.3, "in_the_pure_crystal": 50}, "4 THz": {"by_the_defects": 8.8, "by_their_mass_alone": 3.1, "by_their_bonds_alone": 1.3, "in_the_pure_crystal": 70}}}, "lowest_resonance": "none up to 4.8 THz, below which over 90% of the pure crystal's heat is carried", "the_guest's_neighbours": [{"to": "4 Ga", "distance_Å": 2.67, "stretching_constant_eV_per_Å2": 4.1}], "As's_neighbours_in_the_pure_crystal": [{"to": "4 Ga", "distance_Å": 2.45, "stretching_constant_eV_per_Å2": 6.1}], "principal_stiffnesses_against_moving_that_atom_alone_eV_per_Å2": {"Te": [8.8, 8.8, 8.8], "As in the pure crystal": [11.9, 11.9, 11.9]}}, "PBEsol": {"mean_conductivity_at_300_K_without_free_carriers_W_per_m_K": {"pure": 36.9, "1e17 per cm³": 36.9, "1e18 per cm³": 36.8, "1e19 per cm³": 35.4, "1e20 per cm³": 28.3, "1e21 per cm³": 15.4}, "defects_per_cm3_that_lower_it_by": {"a tenth": 2.9e+19, "half": 5.7e+20}, "with_1e20_defects_per_cm3": {"fall_at_300_K_percent": 23, "added_thermal_resistivity_at_300_K_m_K_per_kW": 8.3, "conductivity_at_300_K_with_part_of_the_scattering_W_per_m_K": {"the change of mass alone": 31.9, "the change of the bonds alone": 32.6}, "other_conductivities_W_per_m_K": {"at 200 K": {"pure": 61.0, "with_defects": 42.1}, "at 400 K": {"pure": 26.2, "with_defects": 21.3}, "at 600 K": {"pure": 16.1, "with_defects": 14.0}, "with boundaries that limit free paths to 20 nm, at 300 K": {"pure": 6.14, "with_defects": 5.39}, "with boundaries that limit free paths to 100 nm, at 300 K": {"pure": 13.6, "with_defects": 10.9}, "with boundaries that limit free paths to 1000 nm, at 300 K": {"pure": 25.8, "with_defects": 19.2}}, "below_which_half_of_the_heat_is_carried_by_relaxation_times_at_300_K": {"frequency_THz": {"pure": 1.6}, "free_path_nm": {"pure": 250}}, "mean_scattering_rates_of_phonons_at_300_K_per_ns": {"0.5 THz": {"by_the_defects": 0.013, "by_their_mass_alone": 0.008, "by_their_bonds_alone": 0.0048, "in_the_pure_crystal": 1.9}, "1 THz": {"by_the_defects": 0.35, "by_their_mass_alone": 0.18, "by_their_bonds_alone": 0.12, "in_the_pure_crystal": 5.0}, "1.5 THz": {"by_the_defects": 7.6, "by_their_mass_alone": 2.3, "by_their_bonds_alone": 2.1, "in_the_pure_crystal": 11}, "2 THz": {"by_the_defects": 31, "by_their_mass_alone": 12, "by_their_bonds_alone": 13, "in_the_pure_crystal": 44}, "3 THz": {"by_the_defects": 15, "by_their_mass_alone": 6.4, "by_their_bonds_alone": 7.8, "in_the_pure_crystal": 70}, "4 THz": {"by_the_defects": 15, "by_their_mass_alone": 4.8, "by_their_bonds_alone": 2.0, "in_the_pure_crystal": 130}}}, "lowest_resonance": "none up to 4.3 THz, below which over 90% of the pure crystal's heat is carried", "the_guest's_neighbours": [{"to": "4 Ga", "distance_Å": 2.68, "stretching_constant_eV_per_Å2": 4.0}], "As's_neighbours_in_the_pure_crystal": [{"to": "4 Ga", "distance_Å": 2.46, "stretching_constant_eV_per_Å2": 5.9}], "principal_stiffnesses_against_moving_that_atom_alone_eV_per_Å2": {"Te": [8.1, 8.1, 8.1], "As in the pure crystal": [10.9, 10.9, 10.9]}}}, "agreement": "At 300 K, 1e20 of these defects per cm³ lower the mean conductivity by 23% in r²SCAN, 25% in HSE06 and 23% in PBEsol. So the methods agree closely on the added resistivity, whose largest value is 1.18 times the smallest. Beside that of the As that it replaces, the guest's mean stiffness is 25% lower in r²SCAN, 26% lower in HSE06 and 26% lower in PBEsol. In every method the changes of mass and of the bonds scatter about equally. None of them has a resonance in the range that was searched.", "structure": {"host": {"cell_in_Å": {"r²SCAN": {"a": 5.672}, "HSE06": {"a": 5.667}, "PBEsol": {"a": 5.683}}, "sites_in_r²SCAN": [["Ga", "4a", 0.0, 0.0, 0.0], ["As", "4c", 0.25, 0.25, 0.25]], "starting_structure": "a measured one from the Crystallography Open Database"}, "the_guest's_place_in_r²SCAN_as_fractions_of_the_cell": [0.25, 0.25, 0.25], "nearby_atoms_in_r²SCAN_in_Å_from_the_guest_with_x_along_a_and_y_in_the_plane_of_a_and_b": [["Te", 0.0, 0.0, 0.0], ["Ga", -1.55, -1.55, -1.55], ["Ga", 1.55, 1.55, -1.55], ["Ga", 1.55, -1.55, 1.55], ["Ga", -1.55, 1.55, 1.55], ["As", 2.87, 2.87, 0.01], ["As", -2.87, 0.01, -2.87], ["As", -0.01, 2.87, -2.87], ["As", 2.87, 0.01, 2.87], ["As", 2.87, -2.87, -0.01], ["As", 0.01, -2.87, -2.87], ["As", 2.87, -0.01, -2.87], ["As", -2.87, 2.87, -0.01], ["As", 0.01, 2.87, 2.87], ["As", -2.87, -2.87, 0.02], ["As", -0.02, -2.87, 2.87], ["As", -2.87, -0.02, 2.87]]}, "notes": {"on all the methods": ["These values are for this defect alone, spread at random, with no clusters or precipitates. The higher concentrations may be far more than the crystal can dissolve.", "A charged defect comes with free carriers or with other defects that balance its charge, and their own scattering is left out, as is any heat that carriers conduct. For a shallow dopant, the free carriers can scatter more than the dopant does.", "The charge's pull on the ions is included only within the supercell. In 16 tests in r²SCAN, carrying it on to 11 Å by Coulomb's law typically raised the added resistivity by about 10% (from −4 to +21%), so it's probably a little low here, unless other charges screen that pull. The rates at the lowest frequencies typically rose by half, and at most nearly threefold, while some others fell. In 56 more tests it moved the lowest resonance by over 10% in about a tenth, and at most by a factor of two.", "Spin–orbit coupling is left out.", "In r²SCAN, the added resistivity at 1e20 per cm³ changes by 0.91% without the finest mesh of wavevectors, by relaxation times, and by 1.6% if the second neighbours' own force constants come from the strain alone.", "The pure crystal's own force constants and scattering rates were calculated once beforehand, in 113 core-hours, which the runs below leave out.", "VASP prints its BRMIX warning once in a charged cell's first, rough run, since that starts from neutral atoms' density. That one is harmless."]}, "run_times": ["r²SCAN relaxation in VASP, 2 runs (64 to 216 atoms): 279 to 659 s each on 32 vCPUs (AMD EPYC).", "r²SCAN relaxation in VASP (64 atoms): 78 s on 16 vCPUs (AMD EPYC).", "r²SCAN force constants in VASP (64 atoms): 679 s on 16 vCPUs (AMD EPYC).", "the change in the force constants, and the supercell's stability, 4 runs: 1 to 2 s each on 4 vCPUs (AMD EPYC, Intel Xeon).", "r²SCAN force constants in VASP, 2 runs (216 atoms): 1,211 to 1,291 s each on 32 vCPUs (AMD EPYC).", "the T-matrix, and the Boltzmann equation in phono3py, 3 runs: 300 to 324 s each on 16 vCPUs (Intel Xeon).", "the scattering's phase shifts, for any resonances, 3 runs: 86 to 96 s each on 16 vCPUs (AMD EPYC, Intel Xeon).", "HSE06 relaxation in VASP (64 atoms): 314 s on 16 vCPUs (AMD EPYC).", "HSE06 force constants in VASP (64 atoms): 1,005 s on 16 vCPUs (Intel Xeon).", "PBEsol relaxation in VASP (64 atoms): 58 s on 16 vCPUs (AMD EPYC).", "PBEsol force constants in VASP (64 atoms): 196 s on 16 vCPUs (AMD EPYC)."]}